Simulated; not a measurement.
{"material": "amorphous Al₀.₈Si₀.₂O₁.₆ on monolayer WSe₂", "family": "amorphous insulators on monolayer channels", "design": {"channel": "WSe2", "host": "Al", "guest": "Si", "share": 0.2, "nitrogen": 0}, "what": "one periodic stack of amorphous Al₀.₈Si₀.₂O₁.₆ and monolayer WSe₂, with two interfaces", "formula": "Al44W12H8O92Se24Si11", "method": "A stack is periodic, with one perfect trigonal prismatic sheet of 12 formula units between the two faces of a film of the insulator. The film was melted and quenched alone by the learned potential PET-MAD, with every mass set to 25 u, and four hydrogens on each face, which extra anions balance (two H₂O in an oxide). Restraints kept it within 21 Å, the anions apart, and each hydrogen on an anion near its face. That potential, with D3's dispersion, laid the sheet on the film and set the stack's height. Then r²SCAN+rVV10 relaxed its atoms for up to about eight steps at Γ, and r²SCAN at one other k-point lined up the sheet and the film's middle by the potentials at their atoms. The insulator's edges are medians over 6 cells of the glass alone, which PET-MAD quenched and r²SCAN relaxed. They are from PBE0 with 1/ε∞ of exact exchange, in one snapshot of PET-MAD's zero-point and 300 K vibrations. The sheet is cut from the 2H crystal, as r²SCAN+rVV10 relaxes that. Its edges are the free sheet's in HSE06, each moved as spin–orbit coupling moves r²SCAN's. The code is our DFT code, but for the crystal, the spin–orbit shifts and the glass's ε∞, which are VASP's.", "check_against_measurements": {"summary": "This method failed its check, against 20 barriers for holes by photoemission on MoS₂ and WS₂ of one or more layers. A change of insulator was 1.31 eV off (root mean square), where 0.5 was allowed and predicting no change gives 1.28. The values were 1.0 eV off, and the worst, one each of TiO₂ and ZnO, 2.5 eV. Three changes of channel on silica were 0.95 eV off, against 0.57. Six conduction edges by internal photoemission were from 0.4 eV too low to 1.4 eV too high. These figures are from before hydrogen was tethered to the anions in the melt. The channel's gap, which the barrier for electrons subtracts, is unchecked, as are the density, the permittivity and the bonds.", "properties": {}}, "caveats": ["The barriers rest on the dipoles of the film's faces, which the potential and the assumed amount of hydrogen set, and the standard errors leave that out. The potential feels no long-range field, and nothing keeps a film unpolarised. So a stack's barriers are for the film's middle, between faces whose own can differ by 2 eV. An insulator that is grown on a sheet may meet it quite differently, and its screening of the sheet's gap isn't included.", "A stack has a gap if r²SCAN gives it over 0.3 eV at its one k-point. The others are averaged in, and the mean is unsound if they are the majority.", "By our own rule, a cell is partly crystallised if its cations' strongest Bragg peak is over half a perfect crystal's. Glassy ones have 0.15 to 0.4 of it, and some lie between.", "The hybrid's gaps of these glasses can miss those of real films by about 2 eV either way. Silica's is 9.9 eV against a measured 8.9 (Afanas'ev and Stesmans, 2000).", "The quick quench leaves defects in some films, such as molecules of water, or silicon with under four anions."], "this_stack": {"electron_barrier_ev": 1.897, "hole_barrier_ev": 3.871, "r2scan_gap_at_one_k_point_ev": 2.265}, "mean_of_all_stacks": {"electron_barrier_ev": 1.644, "hole_barrier_ev": 4.126, "percent_with_a_gap": 100.0}, "partly_crystallised": false, "strongest_bragg_peak_of_the_cations": 0.298, "closest_pair_across_without_hydrogen": {"atoms": "Se–O", "angstrom": 3.03}, "hydrogens_on_no_anion": 0, "oxygens_with_two_or_more_hydrogens": 0, "silicons_with_under_four_anions": 0, "quench_ps": 13.8, "structure_from_learned_potential": {"lattice_angstrom": [[11.424, 0.0, 0.0], [-5.712, 9.894, 0.0], [0.0, 0.0, 26.26]], "sites_fractional": [["W", 0.1895, 0.6917, 0.0612], ["Se", 0.8562, 0.3572, 0.9991], ["Se", 0.8575, 0.3599, 0.1258], ["W", 0.3552, 0.0237, 0.0626], ["Se", 0.0216, 0.6905, 0.9979], ["Se", 0.0229, 0.6935, 0.1236], ["W", 0.1898, 0.192, 0.0623], ["Se", 0.8546, 0.8581, 0.9982], ["Se", 0.8565, 0.8575, 0.125], ["W", 0.356, 0.5245, 0.062], ["Se", 0.0232, 0.1917, 0.9994], ["Se", 0.0223, 0.1911, 0.1257], ["W", 0.5229, 0.858, 0.0621], ["Se", 0.1893, 0.5238, 0.9985], ["Se", 0.1892, 0.5259, 0.125], ["W", 0.5227, 0.3599, 0.0632], ["Se", 0.1908, 0.0264, 0.9985], ["Se", 0.1878, 0.0237, 0.1252], ["W", 0.689, 0.6912, 0.062], ["Se", 0.3566, 0.3579, 0.9988], ["Se", 0.355, 0.3585, 0.126], ["W", 0.8558, 0.0242, 0.0622], ["Se", 0.5226, 0.6913, 0.9986], ["Se", 0.5224, 0.691, 0.1254], ["W", 0.6918, 0.1911, 0.0633], ["Se", 0.357, 0.8591, 0.9983], ["Se", 0.3549, 0.8567, 0.1253], ["W", 0.8556, 0.5248, 0.0619], ["Se", 0.5259, 0.1928, 0.0022], ["Se", 0.5226, 0.1911, 0.126], ["W", 0.0222, 0.8588, 0.0609], ["Se", 0.6885, 0.5241, 0.9988], ["Se", 0.6907, 0.5259, 0.1259], ["W", 0.0231, 0.3583, 0.0624], ["Se", 0.6903, 0.025, 0.9991], ["Se", 0.6895, 0.0232, 0.1259], ["O", 0.3259, 0.2058, 0.6509], ["Al", 0.2389, 0.4855, 0.5159], ["Al", 0.2579, 0.8791, 0.4234], ["Al", 0.3021, 0.0103, 0.8669], ["Al", 0.1835, 0.4781, 0.3484], ["Al", 0.5808, 0.7906, 0.7778], ["Si", 0.7751, 0.8549, 0.6827], ["Al", 0.071, 0.2169, 0.4365], ["O", 0.9789, 0.6721, 0.7172], ["Al", 0.3546, 0.4881, 0.6212], ["O", 1.0, 0.5697, 0.2218], ["O", 0.1374, 0.3048, 0.3699], ["Si", 0.2522, 0.1171, 0.5009], ["Al", 0.8212, 0.0503, 0.8364], ["O", 0.9773, 0.292, 0.6291], ["O", 0.1811, 0.0218, 0.5529], ["O", 0.6241, 0.3552, 0.5597], ["Si", 0.0646, 0.8012, 0.8282], ["O", 0.7276, 0.7135, 0.6518], ["O", 0.9892, 0.8322, 0.6154], ["O", 0.8415, 0.8584, 0.4356], ["O", 0.4041, 0.0314, 0.394], ["O", 0.2551, 0.4227, 0.5704], ["O", 0.3968, 0.9564, 0.8333], ["Al", 0.6798, 0.4605, 0.3265], ["Al", 0.7282, 0.5051, 0.5178], ["Al", 0.863, 0.1602, 0.668], ["O", 0.9627, 0.4847, 0.7777], ["O", 0.6646, 0.3799, 0.4674], ["O", 0.3177, 0.468, 0.8695], ["O", 0.7614, 0.4268, 0.2725], ["Al", 0.3167, 0.2906, 0.7039], ["O", 0.0091, 0.1509, 0.8122], ["O", 0.5076, 0.4812, 0.6127], ["O", 0.636, 0.8166, 0.4855], ["O", 0.5847, 0.539, 0.3172], ["O", 0.8717, 0.046, 0.8988], ["Si", 0.7851, 0.1294, 0.3958], ["O", 0.4621, 0.0871, 0.7044], ["O", 0.3475, 0.5408, 0.3252], ["Al", 0.0208, 0.9548, 0.4508], ["Al", 0.6864, 0.8443, 0.4197], ["Al", 0.9368, 0.4406, 0.2662], ["O", 0.4384, 0.164, 0.8929], ["O", 0.2927, 0.1875, 0.3433], ["O", 0.2902, 0.4181, 0.682], ["Al", 0.5804, 0.0686, 0.8142], ["O", 0.9009, 0.859, 0.7167], ["O", 0.6891, 0.1564, 0.591], ["O", 0.4716, 0.3506, 0.7378], ["O", 0.738, 0.3792, 0.7429], ["O", 0.4007, 0.8574, 0.4531], ["Al", 0.8408, 0.3054, 0.7604], ["O", 0.5277, 0.9411, 0.7595], ["O", 0.381, 0.2014, 0.4532], ["O", 0.6461, 0.8256, 0.7159], ["O", 0.0333, 0.9157, 0.8004], ["Al", 0.8482, 0.7912, 0.7822], ["Al", 0.0703, 0.4738, 0.4507], ["O", 0.1849, 0.9632, 0.4599], ["O", 0.5297, 0.4235, 0.8362], ["O", 0.3971, 0.605, 0.4884], ["O", 0.5841, 0.3189, 0.3669], ["O", 0.4283, 0.4471, 0.4033], ["Al", 0.4661, 0.7855, 0.498], ["O", 0.1132, 0.7709, 0.5447], ["Si", 0.5571, 0.0155, 0.7017], ["O", 0.5456, 0.1972, 0.7936], ["O", 0.9214, 0.4439, 0.4253], ["Al", 0.0965, 0.6239, 0.7416], ["O", 0.1726, 0.5624, 0.4007], ["O", 0.131, 0.3679, 0.4708], ["O", 0.1789, 0.2005, 0.7446], ["Si", 0.0481, 0.61, 0.5444], ["O", 0.7538, 0.8693, 0.8066], ["O", 0.637, 0.9858, 0.8584], ["O", 0.8947, 0.5383, 0.5259], ["O", 0.6529, 0.9746, 0.4063], ["Si", 0.1486, 0.1738, 0.3489], ["O", 0.909, 0.6823, 0.8209], ["O", 0.1436, 0.8731, 0.88], ["O", 0.5321, 0.1005, 0.4989], ["O", 0.4242, 0.7375, 0.82], ["O", 0.5624, 0.6903, 0.3923], ["Al", 0.7422, 0.3758, 0.4105], ["Al", 0.563, 0.5001, 0.7769], ["O", 0.8329, 0.1409, 0.3388], ["Si", 0.6368, 0.637, 0.6033], ["O", 0.0837, 0.5554, 0.595], ["O", 0.9211, 0.2896, 0.2486], ["Al", 0.1252, 0.093, 0.7985], ["Al", 0.8493, 0.5527, 0.7616], ["O", 0.5087, 0.918, 0.6545], ["Al", 0.2656, 0.5555, 0.7038], ["O", 0.8421, 0.0005, 0.2442], ["Al", 0.766, 0.7645, 0.5002], ["Al", 0.5702, 0.2702, 0.721], ["O", 0.7107, 0.1408, 0.6995], ["O", 0.8256, 0.5243, 0.3648], ["O", 0.7371, 0.6447, 0.5581], ["Al", 0.3434, 0.8177, 0.7896], ["O", 0.9487, 0.2552, 0.728], ["O", 0.1602, 0.7585, 0.7964], ["Al", 0.0116, 0.5834, 0.3759], ["O", 0.0646, 0.1446, 0.2933], ["Al", 0.5325, 0.0327, 0.4346], ["O", 0.2778, 0.1285, 0.828], ["O", 0.8361, 0.999, 0.6551], ["Al", 0.348, 0.5572, 0.814], ["O", 0.1426, 0.5762, 0.5051], ["O", 0.7693, 0.1688, 0.8056], ["Al", 0.509, 0.5733, 0.4493], ["Si", 0.055, 0.871, 0.5602], ["O", 0.0444, 0.4983, 0.3209], ["O", 0.9453, 0.8593, 0.515], ["O", 0.3605, 0.6372, 0.6456], ["O", 0.2807, 0.7016, 0.7362], ["Si", 0.4765, 0.5491, 0.3536], ["Si", 0.0005, 0.4413, 0.6377], ["Al", 0.4632, 0.2812, 0.6029], ["O", 0.7305, 0.6143, 0.7608], ["Al", 0.7081, 0.3089, 0.6118], ["Al", 0.8958, 0.1474, 0.2784], ["O", 0.4221, 0.0854, 0.5992], ["O", 0.8992, 0.1609, 0.437], ["Al", 0.4585, 0.2538, 0.8318], ["O", 0.3801, 0.2423, 0.538], ["Al", 0.0873, 0.2843, 0.7643], ["O", 0.2119, 0.4591, 0.7707], ["Al", 0.4746, 0.7866, 0.6148], ["O", 0.5687, 0.7237, 0.5851], ["O", 0.1199, 0.132, 0.4818], ["O", 0.1906, 0.9256, 0.6862], ["O", 0.4914, 0.6027, 0.7733], ["O", 0.0948, 0.5138, 0.6886], ["Al", 0.4161, 0.1965, 0.3863], ["Al", 0.3295, 0.0497, 0.6564], ["Al", 0.531, 0.046, 0.5652], ["O", 0.0575, 0.068, 0.393], ["O", 0.1122, 0.7544, 0.3939], ["O", 0.6928, 0.1967, 0.4112], ["O", 0.4609, 0.8629, 0.5565], ["Al", 0.5217, 0.2534, 0.4999], ["O", 0.5878, 0.3096, 0.6538], ["O", 0.6626, 0.5974, 0.4736], ["O", 0.8551, 0.4292, 0.6402], ["Al", 0.0194, 0.8207, 0.6801], ["H", 0.7815, 0.977, 0.2159], ["H", 0.0962, 0.6217, 0.2181], ["H", 0.0584, 0.0749, 0.2706], ["H", 0.728, 0.4239, 0.2385], ["H", 0.9672, 0.0914, 0.9043], ["H", 0.5771, 0.9023, 0.8752], ["H", 0.3915, 0.4533, 0.8781], ["H", 0.4956, 0.1841, 0.9227]]}, "structure_after_r2scan": {"lattice_angstrom": [[11.424, 0.0, 0.0], [-5.712, 9.894, 0.0], [0.0, 0.0, 26.26]], "sites_fractional": [["W", 0.2241, 0.7256, 0.0617], ["Se", 0.891, 0.3919, 0.9985], ["Se", 0.8913, 0.3926, 0.1261], ["W", 0.3898, 0.0581, 0.0624], ["Se", 0.0563, 0.7243, 0.9982], ["Se", 0.0577, 0.7267, 0.125], ["W", 0.2248, 0.2262, 0.0621], ["Se", 0.8904, 0.8921, 0.9979], ["Se", 0.8914, 0.8922, 0.1256], ["W", 0.3902, 0.5588, 0.062], ["Se", 0.0576, 0.2258, 0.9988], ["Se", 0.0573, 0.2253, 0.1257], ["W", 0.5578, 0.8933, 0.062], ["Se", 0.2238, 0.5586, 0.9982], ["Se", 0.224, 0.5595, 0.1258], ["W", 0.5578, 0.3947, 0.0628], ["Se", 0.2242, 0.0592, 0.9983], ["Se", 0.2232, 0.0586, 0.1256], ["W", 0.725, 0.7259, 0.062], ["Se", 0.3915, 0.3929, 0.9984], ["Se", 0.3901, 0.3929, 0.1261], ["W", 0.8903, 0.0581, 0.0619], ["Se", 0.5577, 0.726, 0.9984], ["Se", 0.5577, 0.726, 0.1254], ["W", 0.7267, 0.2252, 0.0629], ["Se", 0.3908, 0.893, 0.9981], ["Se", 0.3904, 0.8918, 0.1256], ["W", 0.8905, 0.5583, 0.0623], ["Se", 0.5605, 0.2274, 0.0012], ["Se", 0.558, 0.226, 0.1259], ["W", 0.0571, 0.8923, 0.0615], ["Se", 0.7243, 0.5591, 0.9986], ["Se", 0.7253, 0.5602, 0.1263], ["W", 0.0575, 0.3927, 0.0623], ["Se", 0.7247, 0.0593, 0.9984], ["Se", 0.7245, 0.0579, 0.1261], ["O", 0.3173, 0.1959, 0.651], ["Al", 0.232, 0.4772, 0.5151], ["Al", 0.2511, 0.8715, 0.4226], ["Al", 0.2956, 0.0019, 0.8684], ["Al", 0.1759, 0.4717, 0.3476], ["Al", 0.5723, 0.7813, 0.7781], ["Si", 0.7668, 0.8458, 0.6831], ["Al", 0.0636, 0.2084, 0.4361], ["O", 0.9702, 0.6634, 0.7172], ["Al", 0.3462, 0.4795, 0.6209], ["O", 0.9885, 0.5718, 0.2245], ["O", 0.1306, 0.298, 0.3692], ["Si", 0.2442, 0.1085, 0.5005], ["Al", 0.8127, 0.0434, 0.8369], ["O", 0.9663, 0.2831, 0.6297], ["O", 0.1729, 0.0132, 0.5525], ["O", 0.6156, 0.3467, 0.5595], ["Si", 0.0574, 0.7938, 0.8285], ["O", 0.7208, 0.7048, 0.652], ["O", 0.981, 0.8239, 0.6153], ["O", 0.8358, 0.8518, 0.4351], ["O", 0.3963, 0.0241, 0.3934], ["O", 0.2483, 0.4142, 0.5696], ["O", 0.3882, 0.9478, 0.8331], ["Al", 0.6716, 0.451, 0.3256], ["Al", 0.7207, 0.4969, 0.5176], ["Al", 0.8548, 0.1518, 0.6694], ["O", 0.9552, 0.4777, 0.7782], ["O", 0.6567, 0.3723, 0.4672], ["O", 0.3001, 0.4508, 0.8673], ["O", 0.7487, 0.4082, 0.273], ["Al", 0.3092, 0.2825, 0.7039], ["O", 0.0008, 0.1421, 0.8119], ["O", 0.4997, 0.4732, 0.613], ["O", 0.6285, 0.8078, 0.4845], ["O", 0.5759, 0.5292, 0.3168], ["O", 0.8678, 0.0472, 0.899], ["Si", 0.778, 0.1243, 0.3951], ["O", 0.4531, 0.0783, 0.7047], ["O", 0.3408, 0.5354, 0.3252], ["Al", 0.0148, 0.9466, 0.4501], ["Al", 0.6811, 0.8382, 0.4188], ["Al", 0.9295, 0.4357, 0.2653], ["O", 0.4353, 0.1543, 0.8936], ["O", 0.2858, 0.1808, 0.3426], ["O", 0.2819, 0.4093, 0.6815], ["Al", 0.5716, 0.0602, 0.8145], ["O", 0.8927, 0.8502, 0.7171], ["O", 0.6795, 0.1478, 0.5897], ["O", 0.4649, 0.3436, 0.7369], ["O", 0.7309, 0.3712, 0.7427], ["O", 0.3939, 0.8496, 0.4522], ["Al", 0.8343, 0.2991, 0.7614], ["O", 0.5202, 0.9326, 0.7597], ["O", 0.3728, 0.1948, 0.4527], ["O", 0.6368, 0.8147, 0.716], ["O", 0.0266, 0.9085, 0.8005], ["Al", 0.8404, 0.7835, 0.783], ["Al", 0.0616, 0.464, 0.4501], ["O", 0.179, 0.9555, 0.4595], ["O", 0.5245, 0.4157, 0.836], ["O", 0.3904, 0.5977, 0.4879], ["O", 0.576, 0.3117, 0.3671], ["O", 0.4213, 0.4413, 0.4032], ["Al", 0.459, 0.778, 0.4972], ["O", 0.1074, 0.7627, 0.5454], ["Si", 0.5476, 0.0062, 0.7018], ["O", 0.5373, 0.1889, 0.7935], ["O", 0.913, 0.4362, 0.425], ["Al", 0.0884, 0.6163, 0.7417], ["O", 0.1636, 0.5543, 0.4003], ["O", 0.1255, 0.3604, 0.4698], ["O", 0.1735, 0.1932, 0.7456], ["Si", 0.0409, 0.6013, 0.5441], ["O", 0.7454, 0.8616, 0.807], ["O", 0.6289, 0.9788, 0.8591], ["O", 0.8877, 0.5315, 0.5255], ["O", 0.647, 0.9682, 0.4054], ["Si", 0.1413, 0.1672, 0.3479], ["O", 0.9017, 0.675, 0.8209], ["O", 0.1363, 0.8649, 0.8804], ["O", 0.5226, 0.0921, 0.4982], ["O", 0.4158, 0.7279, 0.82], ["O", 0.557, 0.6839, 0.3915], ["Al", 0.7343, 0.3691, 0.41], ["Al", 0.5553, 0.4914, 0.7769], ["O", 0.8264, 0.1414, 0.338], ["Si", 0.629, 0.6288, 0.6035], ["O", 0.0754, 0.5453, 0.5946], ["O", 0.9182, 0.2868, 0.247], ["Al", 0.1191, 0.0861, 0.7999], ["Al", 0.8408, 0.5448, 0.7619], ["O", 0.497, 0.9076, 0.6547], ["Al", 0.2569, 0.5464, 0.7038], ["O", 0.8296, 0.992, 0.2473], ["Al", 0.7595, 0.7568, 0.4998], ["Al", 0.5627, 0.2616, 0.7212], ["O", 0.7011, 0.1314, 0.699], ["O", 0.8178, 0.516, 0.3637], ["O", 0.7277, 0.6357, 0.5578], ["Al", 0.3349, 0.8086, 0.79], ["O", 0.9405, 0.2473, 0.7285], ["O", 0.152, 0.75, 0.7963], ["Al", 0.0042, 0.5756, 0.3754], ["O", 0.056, 0.1371, 0.2928], ["Al", 0.5251, 0.0255, 0.4339], ["O", 0.271, 0.1212, 0.83], ["O", 0.8275, 0.9906, 0.6559], ["Al", 0.3388, 0.5475, 0.8136], ["O", 0.1344, 0.5671, 0.5046], ["O", 0.7607, 0.1608, 0.8056], ["Al", 0.5038, 0.5674, 0.4489], ["Si", 0.0477, 0.8623, 0.5601], ["O", 0.0368, 0.491, 0.3204], ["O", 0.9384, 0.8488, 0.5143], ["O", 0.3498, 0.6278, 0.6449], ["O", 0.2724, 0.693, 0.7363], ["Si", 0.4695, 0.542, 0.3532], ["Si", 0.9909, 0.4331, 0.6379], ["Al", 0.4543, 0.2705, 0.6029], ["O", 0.7227, 0.6071, 0.7612], ["Al", 0.6995, 0.2998, 0.6114], ["Al", 0.889, 0.1442, 0.2777], ["O", 0.4132, 0.0756, 0.5991], ["O", 0.8926, 0.1547, 0.4359], ["Al", 0.4525, 0.2458, 0.8333], ["O", 0.3719, 0.2333, 0.5378], ["Al", 0.0794, 0.2753, 0.7647], ["O", 0.203, 0.4504, 0.7699], ["Al", 0.4649, 0.7778, 0.6145], ["O", 0.5614, 0.7166, 0.5859], ["O", 0.1113, 0.1224, 0.4814], ["O", 0.1822, 0.9148, 0.6857], ["O", 0.4823, 0.5927, 0.7731], ["O", 0.0861, 0.5062, 0.6885], ["Al", 0.4081, 0.189, 0.3859], ["Al", 0.3212, 0.0397, 0.6564], ["Al", 0.5216, 0.0372, 0.5644], ["O", 0.0517, 0.0614, 0.3924], ["O", 0.1044, 0.7474, 0.3932], ["O", 0.6844, 0.1894, 0.4114], ["O", 0.4539, 0.8549, 0.5558], ["Al", 0.5136, 0.246, 0.4994], ["O", 0.5793, 0.2992, 0.6536], ["O", 0.6572, 0.5906, 0.4728], ["O", 0.8462, 0.4228, 0.6394], ["Al", 0.0104, 0.8119, 0.6802], ["H", 0.7622, 0.9589, 0.2212], ["H", 0.0825, 0.6384, 0.225], ["H", 0.0467, 0.0651, 0.2706], ["H", 0.7033, 0.3807, 0.2405], ["H", 0.9634, 0.1033, 0.9038], ["H", 0.5701, 0.897, 0.8772], ["H", 0.3738, 0.4449, 0.8824], ["H", 0.4945, 0.1781, 0.9231]]}, "definitions": "The barrier for holes is the channel's valence edge less the insulator's, and that for electrons is the insulator's conduction edge less the channel's. By our own rule, the glass's valence edge passes over one filled level for every 20 anions, which in oxides usually puts it 0.2 to 0.7 eV under the highest, and with nitrogen can put it further. Its conduction edge passes over up to as many empty levels that are spread over fewer than ten atoms.", "run_times": ["r²SCAN and HSE06 on the channel in our DFT code, 2 runs (3 to 12 atoms): 24 to 45 s each on 16 vCPUs (AMD EPYC, Intel Xeon).", "melt, quench and vibrations of the glass with PET-MAD, 6 runs (117 atoms): 1,820 to 1,961 s each on 4 vCPUs (AMD EPYC).", "r²SCAN relaxation of the glass in our DFT code, 6 runs (117 atoms): 81 to 266 s each on 16 vCPUs (AMD EPYC).", "levels of the glass in our DFT code, once with HSE06 and twice with dielectric-dependent PBE0, 6 runs (117 atoms): 115 to 319 s each on 16 vCPUs (AMD EPYC).", "melt and quench of the film with PET-MAD, 16 runs (155 atoms): 1,679 to 3,395 s each on 4 vCPUs (AMD EPYC, Intel Xeon).", "relaxation of the sheet on the film with PET-MAD and D3, 16 runs (191 atoms): 512 to 1,064 s each on 4 vCPUs (AMD EPYC).", "r²SCAN+rVV10 relaxation of the stack in our DFT code, 16 runs (191 atoms): 76 to 175 s each on 16 vCPUs (AMD EPYC, Intel Xeon)."]}